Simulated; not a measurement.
{"formula": "Ca2Pd5Cu2Ag", "space_group": "P4/mbm", "property": "Bader charges", "method": {"name": "r²SCAN, with Bader's analysis of the density", "program": "our DFT code", "known_error": "In our tests on over 100 crystals, our DFT code's and VASP's mean charges of an element differed by 0.01 e in the median, and by about 0.3 e at most, in perchlorates, where our DFT code's match a calculation with all the electrons."}, "notes": ["Sites are numbered by element in the order of the structure's list, and are given only where an element's atoms differ by 0.05 e or more.", "A Bader charge is not an oxidation state: in a salt it's usually smaller, and in an alloy it also counts how the atoms share the space.", "Our own script averages the atoms' charges, and gives any maximum of the density on a bond between two like atoms of a non-metal or metalloid to those atoms.", "Electrons between the atoms, as in an electride, count as an atom's unless the density has a maximum there."], "values": {"mean_charges_e": {"Ca": 1.39, "Pd": -0.52, "Cu": -0.06, "Ag": -0.07}, "charges_of_unlike_sites_e": {"Pd1": -0.56, "Pd2": -0.51}, "mean_basin_volumes_Å3": {"Ca": 12.6, "Pd": 20.0, "Cu": 13.1, "Ag": 18.8}}, "structure": {"cell": {"a": 9.359, "c": 3.882}, "sites": [["Ca", "4g", 0.1772, 0.6772, 0], ["Pd", "2c", 0, 0.5, 0.5], ["Pd", "8j", 0.0672, 0.208, 0.5], ["Cu", "4g", 0.3796, 0.8796, 0], ["Ag", "2a", 0, 0, 0]], "relaxed_in": "r²SCAN", "starting_structure": "a calculated one from the Alexandria database"}, "ground_state": {"method": "r²SCAN", "program": "our DFT code", "energy_above_hull_meV_per_atom": 35, "magnetic_order": "none"}, "run_times": {"this_property": ["Our DFT code, r²SCAN single point with Bader charges (20 atoms, 252 k-points): 26 s on 16 vCPUs (Intel Xeon)."]}}